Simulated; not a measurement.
{"formula": "Sr2TiO(PO4)2", "space_group": "Cc", "property": "point defect", "of": {"defect": "interstitial O"}, "method": {"name": "HSE06 supercell at one k-point, with the atoms held where r²SCAN left them after a search in PBEsol, and corrected for its size", "program": "VASP 6.6.1, with our DFT code for the band gap and the permittivities, and pydefect 0.10.1 for the correction"}, "notes": ["Charges from +2 to −2 were calculated, in a supercell of 84 atoms whose images lie 9.8 Å apart. There, at one mean-value k-point, away from Γ, VASP relaxed 16 defect structures with PBEsol, and then, with r²SCAN, the best at each charge that the defect held. A relaxation stops, often at its first step in the second functional, once it is predicted to gain under 4 meV more in the first or 8 meV in the second, and that gain is counted. One that runs out of steps may have up to 50 meV left. The size correction (after Kumagai and Oba) uses a static permittivity of 12 to 22 by axis.", "Each charge's spin was chosen at a k-point that splits degenerate levels, and in PBEsol unless another came close there, so a higher one may be the true one. Only its likeliest places were calculated, so a lower one may have been missed. Only the nearest neighbours are listed, so longer bonds may be left out.", "The remaining notes are on the crystal's structure and ground state.", "In a wide-gap oxide of Ti, V, Nb, Ta, Mo or W, the gap in r²SCAN is typically 0 to 15% below the measured edge of absorption, by our tests."], "caution": "Some of these results are doubtful; see the notes after them.", "structure": {"cell": {"a": 7.376, "b": 15.866, "c": 6.767, "beta": 120.54}, "sites": [["Sr", "4a", -0.0018, 0.0444, -0.0021], ["Sr", "4a", 0, 0.3758, 0.5], ["Ti", "4a", 0.2342, 0.2474, 0.2357], ["P", "4a", -0.0007, 0.1626, 0.5003], ["P", "4a", -0.0006, 0.4236, 0.0001], ["O", "4a", 0.0017, 0.2075, 0.0037], ["O", "4a", 0.11, 0.1068, 0.7135], ["O", "4a", 0.1219, 0.3643, 0.214], ["O", "4a", 0.1563, 0.2224, 0.4769], ["O", "4a", 0.1628, 0.4769, 0.9858], ["O", "4a", 0.3371, 0.0233, 0.5168], ["O", "4a", 0.3433, 0.2771, 0.0221], ["O", "4a", 0.3774, 0.1349, 0.2853], ["O", "4a", 0.3889, 0.3935, 0.7876]], "relaxed_in": "r²SCAN", "starting_structure": "a calculated one from the Materials Project"}, "values": {"host_band_gap_eV": 4.54, "stable_charges": [2, 1, 0, -2], "transition_levels": [{"charges": "+2/+1", "above_valence_band_eV": 1.09, "below_conduction_band_eV": 3.44}, {"charges": "+1/0", "above_valence_band_eV": 1.57, "below_conduction_band_eV": 2.97}, {"charges": "0/-2", "above_valence_band_eV": 2.99, "below_conduction_band_eV": 1.55}]}, "ground_state": {"method": "r²SCAN", "program": "our DFT code", "energy_above_hull_meV_per_atom": 0, "magnetic_order": "none"}, "notes_on_the_results": {"notes": ["VASP then ran HSE06 on five of the defect's structures and on the perfect cell, with the atoms held. Those are the states that were stable in r²SCAN or might become so, and the hybrid hasn't tested any other charge. The valence-band top is the perfect cell's highest level, moved by r²SCAN's step from its k-point to the true top, and the gap of 4.5 eV is HSE06's by our DFT code.", "As the Fermi level rises through the gap, the defect's charge goes from +2 to +1, then 0, then −2. (+2/+1) lies 1.09 eV above the valence-band top and 3.44 eV below the conduction-band bottom. (+1/0) lies 1.57 eV above the valence-band top and 2.97 eV below the conduction-band bottom. (0/−2) lies 2.99 eV above the valence-band top and 1.55 eV below the conduction-band bottom. It takes more than one electron at once (negative U), and there the charge −1 lies 0.69 eV higher.", "Counting from the valence-band top, the study from r²SCAN's energies, in the same gap, has (+2/+1) at 0.90 eV; (+1/0) at 1.61 eV; (0/−2) at 2.90 eV.", "At a charge of −2, it has 2 Ti at 1.90 to 1.92 Å, 1 O at 2.28 Å and 1 Sr at 2.47 Å. At a charge of 0, it has 1 O at 1.46 Å. At a charge of +1, with one unpaired electron and 83% of the atoms' spin on two O, it has 1 O at 1.34 Å. At a charge of +2, it has 2 O at 1.43 to 1.54 Å.", "At a charge of +2, HSE06 leaves a force of 1.5 eV/Å, net of any in the perfect cell, on an atom, so that state might gain up to some tenths of an eV by relaxing.", "In the study in r²SCAN, the last hole at a charge of +2 is bound hardly more deeply, if at all, than one that traps itself in the perfect crystal, which gains 0.93 eV with its self-interaction avoided. So it may belong or pass to the host, and that charge may not be stable. In such a compound of Ti, HSE06's gap may be too wide as well as too narrow, and the levels' depths err with it."], "on_the_method": {"known_error": "This sort of defect wasn't checked systematically, but donors' levels deeper than 0.1 eV were 0.3 eV from measured ones on average, and anion vacancies' 0.5 eV."}}, "run_times": {"this_property": ["Our DFT code, r²SCAN single point (28 atoms, 36 k-points): 34 s on 4 vCPUs (Intel Xeon).", "Our DFT code, r²SCAN single point (28 atoms, 120 k-points): 10 s on 16 vCPUs (AMD EPYC).", "Our DFT code, HSE06 single point with band energies (28 atoms, 20 k-points, bands at 1 k-point): 56 s on 16 vCPUs (AMD EPYC).", "Our DFT code, r²SCAN single point with band energies (28 atoms, 60 k-points, bands at 4 k-points): 17 s on 16 vCPUs (Intel Xeon).", "Our DFT code, r²SCAN DFPT Γ-point phonons, permittivity and Born charges with their ground state (28 atoms, 36 k-points, further k-points of its own for the field's response): 4.5 min on 16 vCPUs (Intel Xeon).", "pydefect, finite-size charge corrections, 19 runs: 2 to 3 s each on 4 vCPUs (AMD EPYC), summing to 45 s.", "Its runs, timed or not, include those on the perfect crystal, and the semilocal search for the defect's structures."]}}